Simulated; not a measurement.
{"formula": "BaMgS2", "space_group": "Pmmn", "property": "band gap", "method": {"name": "HSE06, without phonons or spin–orbit coupling, but for the values that name the coupling", "program": "dft", "known_error": "In our tests on 150 semiconductors to which it gave 1 to 4 eV, HSE06 missed the measured gap by 0.3 eV on average, and was up to about 1 eV too narrow in ionic ones."}, "values": {"band_gap_eV": 3.23, "gap_type": "direct", "valence_top_at": "Γ", "conduction_bottom_at": "Γ", "least_direct_gap_eV": 3.23, "band_gap_with_spin_orbit_eV": 3.23}, "structure": {"origin_choice": 2, "cell": {"a": 4.22, "b": 5.037, "c": 9.474}, "sites": [["Ba", "2a", 0.25, 0.25, 0.1738], ["Mg", "2a", 0.25, 0.25, 0.5869], ["S", "2a", 0.25, 0.25, 0.8474], ["S", "2b", 0.25, 0.75, 0.5609]], "relaxed_in": "r²SCAN+rVV10", "starting_structure": "a calculated one from the Open Quantum Materials Database"}, "ground_state": {"method": "r²SCAN+rVV10", "program": "dft", "energy_above_hull_meV_per_atom": 18, "band_gap_eV": 2.63, "magnetic_order": "none"}, "notes_on_the_results": {"notes": ["Spin–orbit coupling doesn't change the gap in r²SCAN on this structure, and so is taken not to change HSE06's."]}, "run_times": {"this_property": ["HSE06 single point with band energies (8 atoms, 64 k-points, bands at 2 k-points): 12 s on 16 vCPUs (Intel Xeon).", "r²SCAN single point, 2 runs (8 atoms): 5 s (48 k-points) and 9 s (210 k-points) on 4 vCPUs (AMD EPYC).", "r²SCAN single point with band energies, 2 runs (8 atoms, 48 k-points): 6 s (bands at 4 k-points) and 9 s (bands at 86 k-points) on 4 vCPUs (AMD EPYC).", "r²SCAN+SOC single point with band energies (8 atoms, 48 k-points, with a search for the band edges over many further k-points): 7 s on 16 vCPUs (AMD EPYC).", "Together these used 7.0 vCPU-minutes.", "Of these, the runs added for a study of the band edges with spin–orbit coupling (methods run: r²SCAN, r²SCAN+SOC) used 3.8 vCPU-minutes.", "A calculation may also rest on runs that weren't added for it."]}}